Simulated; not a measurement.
{"series": "HI* → H* + I* on δ-Ni₂Si(100)", "what_changes": "the layer that covers the face", "about": "These values are gathered from the members' own records, and the series may have further members that aren't given here. A pair of members is compared in the methods that have both. The methods disagree on it if two put it in opposite orders, each by more than any stated margin, and it's otherwise too close to tell if one is within that margin. Signs are counted likewise. A percentage is null where the mean size is within the margin. Agreement between methods doesn't show that they're right.", "quantities": [{"quantity": "the top above the free molecule, in eV", "methods_and_checks": ["Plane-wave PAW DFT. rev-vdW-DF2 made the structures and vibrations, from starts that learned potentials proposed, and r²SCAN+rVV10, optB88-vdW and RPBE are single points on those structures. optB88-vdW is close kin to rev-vdW-DF2, so their agreement shows little. RPBE has no dispersion, so it binds large fragments too weakly, to the slab and to each other. A star marks what is adsorbed. Energies are electronic, with no zero-point energy unless they say so. PET-MAD ran with D3 dispersion. A covered cell keeps its whole layer, and no barrier to getting through that is counted. Against 15 barriers of small molecules on Ru, Rh, Ir and NiAl, derived from measurements (three are those of functionals that match molecular beams, one of them RPBE), the mean absolute error was 0.41 eV (46% of the mean size) in rev-vdW-DF2, 0.50 (55%) in r²SCAN+rVV10, 0.35 (39%) in optB88-vdW and 0.16 (18%) in RPBE. On average rev-vdW-DF2 put the 7 from the gas 0.56 eV (77%) too low, the 5 splittings on the surface 0.29 eV (31%) too low and the 3 recombinations 0.28 eV (22%) too high. In rev-vdW-DF2, 29 differences between them of over 0.2 eV (0.87 on average) were 58% off, and 86% had the right sign. So rev-vdW-DF2 missed our pass mark (0.2 eV and 25%, with differences under 50% off and 85% right in sign). RPBE met it. Trends between faces are barely tested. No measured case had a halogen, a precursor or a large ligand, or was on Mo or a silicide. That check is of clean faces. Among spectators only two values were checked, water's binding among O on Ru and CO's barrier to burning among O on Rh (with 0.44 of a layer, against the measured 0.5), and the mean absolute error was 0.18 eV (20% of the mean size) in rev-vdW-DF2, 0.33 (37%) in r²SCAN+rVV10, 0.18 (21%) in optB88-vdW and 0.27 (30%) in RPBE. These are too few for a pass."], "members": [{"member": "none", "note": "The saddle's mode hardly changes the reacting I–H distance, so it's mainly another motion, such as a turn, a slide or an approach to the slab.", "rev-vdW-DF2": -0.73, "r²SCAN+rVV10": -0.82, "optB88-vdW": -0.73, "RPBE": -0.25}, {"member": "I*, 7 in the cell, or 6.7 a nm²", "note": "The saddle's mode hardly changes the reacting I–H distance, so it's mainly another motion, such as a turn, a slide or an approach to the slab. Its own record lists doubts.", "rev-vdW-DF2": -0.31, "r²SCAN+rVV10": -0.34, "optB88-vdW": -0.34, "RPBE": 0.57}], "agreement": {"margin": 0.05, "all methods but RPBE": {"on_each_member's_sign": {"agree": 2, "disagree": 0}, "on_each_pair's_order": {"agree": 1, "disagree": 0}}, "all methods": {"on_each_member's_sign": {"agree": 1, "disagree": 1}, "on_each_pair's_order": {"agree": 1, "disagree": 0}}, "r²SCAN+rVV10 against rev-vdW-DF2": {"on_each_member's_sign": {"agree": 2, "disagree": 0}, "on_each_pair's_order": {"agree": 1, "disagree": 0}, "mean_difference": -0.06, "mean_absolute_difference_as_percent_of_the_mean_size": 11.5, "mean_absolute_difference_in_changes_between_members_as_percent_of_their_mean_size": 14.3}, "optB88-vdW against rev-vdW-DF2": {"on_each_member's_sign": {"agree": 2, "disagree": 0}, "on_each_pair's_order": {"agree": 1, "disagree": 0}, "mean_difference": -0.015, "mean_absolute_difference_as_percent_of_the_mean_size": 2.9, "mean_absolute_difference_in_changes_between_members_as_percent_of_their_mean_size": 7.1}, "RPBE against rev-vdW-DF2": {"on_each_member's_sign": {"agree": 1, "disagree": 1}, "on_each_pair's_order": {"agree": 1, "disagree": 0}, "mean_difference": 0.68, "mean_absolute_difference_as_percent_of_the_mean_size": 130.8, "mean_absolute_difference_in_changes_between_members_as_percent_of_their_mean_size": 95.2}}}]}